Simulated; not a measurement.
{"material": "Al₀.₃₁₂₅Ga₀.₆₈₇₅N/In₀.₁₂₅Al₀.₈₇₅N on GaN(0001)", "family": "junctions of wurtzite nitrides and oxides", "design": {"substrate": "GaN", "face": "0001", "first": "Al0.3125Ga0.6875N", "second": "In0.125Al0.875N"}, "junction": "Al₀.₃₁₂₅Ga₀.₆₈₇₅N/In₀.₁₂₅Al₀.₈₇₅N on GaN(0001)", "substrate": "GaN", "face": "0001", "method": "VASP. Each layer is strained to the substrate's lattice and relaxed in r²SCAN+rVV10. Its band edges are HSE06's, plus the shift that spin–orbit coupling gives the valence edge in r²SCAN. A superlattice of the two, relaxed in r²SCAN, lines them up. An alloy's conduction edge is the centre of its lowest unfolded valley.", "check_against_measurements": {"summary": "Against ten measured wurtzite junctions, all with GaN or ZnO as one side, changes in the barrier for holes were worse than predicting none. That comes from ScAlN on GaN, which missed a second-hand value (Jin et al., 2020, as quoted by Lonergan et al., 2026) by 0.79 eV. Our DFT code gives the same barrier within 0.01, and the cause is unchecked. Scandium was left out of these rules after that was seen. The other nine missed by 0.07 on average, where their measured barriers average only 0.11 and none is over 0.25, so they miss the bar too. Of four barriers for electrons, two came out at about half the measured value, and one at over twice it. Larger barriers are unchecked, and the gaps weren't scored.", "properties": {"barrier for electrons": {"bar": "missed, with only four measured junctions against the six needed, which were 0.18 eV off on barriers that average 0.33", "least_change_taken_as_resolved": "0.35 eV"}, "barrier for holes": {"bar": "missed, with an error in a change of 0.25 eV, or 0.09 without one junction with scandium, where predicting no change has 0.17 and the bar is half of that", "least_change_taken_as_resolved": "0.35 eV"}}, "failed": {"barrier for holes, counting one junction with scandium, which was then left out of the family": "an error in a change of 0.25 eV, against a bar of 0.09 and 0.17 for predicting no change"}}, "limits": "The atoms are at rest and the interfaces abrupt. Each layer is taken as coherent and uniform, whether or not it could be grown so. This method's gaps are mostly too small, by up to about 0.3 eV in cubic III–V compounds, 0.5 in cubic II–VI ones and 0.9 in ZnO, so it can close a narrow gap that is really open. On this polar face the layers' polarisation gives them fields. The barriers are the steps at the interfaces, without those. An alloy's small cell can split its top valence bands without any strain, which lifts its valence edge. The small cell also mixes the valleys, so the conduction edge can lie 0.3 eV above the cell's lowest level, and is then uncertain by about 0.1. The line-up is the mean over two cuts of the alloy's cell, of which the first is shown.", "definition": "A barrier is the step in energy that a carrier meets in passing from the first layer into the second, as the mean of the superlattice's two interfaces. For electrons it is the second layer's conduction edge less the first's, and for holes the first layer's valence edge less the second's.", "barriers_eV": {"HSE06": {"electrons": 0.301, "holes": 0.241}, "HSE06 with spin–orbit coupling": {"electrons": 0.301, "holes": 0.242}}, "alignment_as_calculated": "of type I, with both carriers in the first layer, though its smaller barrier is near enough to zero for the method's error to change the type", "fields_along_0001_in_the_superlattices_layers_MV_per_cm": [-2.0, 2.6], "first_layer": {"material": "Al0.3125Ga0.6875N", "cell": "one special quasirandom structure of 32 atoms", "unstrained_a_by_Vegards_law_A": 3.157, "mean_strain_in_plane_percent": 0.79, "strain_along_growth_axis_percent": -0.25, "mean_tensile_stress_in_plane_GPa": 3.8, "mean_bond_lengths_A": {"Al–N": 1.904, "Ga–N": 1.953}, "band_gap_eV": {"HSE06": 3.796, "HSE06 with spin–orbit coupling": 3.795}, "HSE06_valleys_above_conduction_edge_eV": {"Γ": [0.0], "U": [1.82, 1.82, 1.81], "K": [2.54], "M": [2.58, 2.58, 2.59]}, "r2SCAN_splitting_of_top_two_valence_bands_by_strain_and_the_cells_low_symmetry_eV": 0.028, "structure_before_relaxing": {"cell_A": [[6.364, 0.0, 0.0], [-3.182, 5.511, 0.0], [0.0, 0.0, 10.182]], "symbols": ["Al", "N", "Ga", "N", "Al", "N", "Ga", "N", "Al", "N", "Ga", "N", "Ga", "N", "Ga", "N", "Ga", "N", "Al", "N", "Ga", "N", "Ga", "N", "Al", "N", "Ga", "N", "Ga", "N", "Ga", "N"], "positions_A": [[0.0, 1.837, 1.273], [0.0, 1.837, 3.182], [1.591, 0.919, 3.818], [1.591, 0.919, 0.636], [0.0, 1.837, 6.364], [0.0, 1.837, 8.273], [1.591, 0.919, 8.909], [1.591, 0.919, 5.727], [-1.591, 4.593, 1.273], [-1.591, 4.593, 3.182], [0.0, 3.674, 3.818], [0.0, 3.674, 0.636], [-1.591, 4.593, 6.364], [-1.591, 4.593, 8.273], [0.0, 3.674, 8.909], [0.0, 3.674, 5.727], [3.182, 1.837, 1.273], [3.182, 1.837, 3.182], [4.773, 0.919, 3.818], [4.773, 0.919, 0.636], [3.182, 1.837, 6.364], [3.182, 1.837, 8.273], [4.773, 0.919, 8.909], [4.773, 0.919, 5.727], [1.591, 4.593, 1.273], [1.591, 4.593, 3.182], [3.182, 3.674, 3.818], [3.182, 3.674, 0.636], [1.591, 4.593, 6.364], [1.591, 4.593, 8.273], [3.182, 3.674, 8.909], [3.182, 3.674, 5.727]]}, "structure_after_relaxing": {"cell_A": [[6.364, 0.0, 0.0], [-3.182, 5.511, 0.0], [0.0, 0.0, 10.204]], "symbols": ["Al", "N", "Ga", "N", "Al", "N", "Ga", "N", "Al", "N", "Ga", "N", "Ga", "N", "Ga", "N", "Ga", "N", "Al", "N", "Ga", "N", "Ga", "N", "Al", "N", "Ga", "N", "Ga", "N", "Ga", "N"], "positions_A": [[-0.003, 1.836, 1.273], [-0.037, 1.817, 3.164], [1.582, 0.918, 3.806], [1.553, 0.902, 0.685], [-0.005, 1.835, 6.351], [-0.003, 1.839, 8.25], [1.581, 0.923, 8.928], [1.556, 0.937, 5.763], [-1.589, 4.593, 1.259], [-1.589, 4.595, 3.149], [-0.0, 3.672, 3.796], [0.002, 3.67, 0.707], [-1.587, 4.592, 6.366], [-1.588, 4.591, 8.317], [0.002, 3.665, 8.939], [0.001, 3.634, 5.753], [3.185, 1.833, 1.273], [3.216, 1.814, 3.225], [4.781, 0.917, 3.802], [4.812, 0.899, 0.68], [3.189, 1.832, 6.354], [3.184, 1.836, 8.313], [4.782, 0.921, 8.93], [4.812, 0.937, 5.706], [1.589, 4.596, 1.271], [1.587, 4.636, 3.169], [3.181, 3.681, 3.795], [3.179, 3.713, 0.695], [1.589, 4.599, 6.356], [1.588, 4.593, 8.307], [3.18, 3.676, 8.939], [3.183, 3.677, 5.742]]}}, "second_layer": {"material": "In0.125Al0.875N", "cell": "one special quasirandom structure of 32 atoms", "unstrained_a_by_Vegards_law_A": 3.157, "mean_strain_in_plane_percent": 0.79, "strain_along_growth_axis_percent": -0.35, "mean_tensile_stress_in_plane_GPa": 3.5, "mean_bond_lengths_A": {"Al–N": 1.909, "In–N": 2.1}, "band_gap_eV": {"HSE06": 4.338, "HSE06 with spin–orbit coupling": 4.338}, "HSE06_valleys_above_conduction_edge_eV": {"Γ": [0.0], "U": [1.48, 1.49, 1.48], "K": [1.84], "M": [2.26, 2.24, 2.26]}, "r2SCAN_splitting_of_top_two_valence_bands_by_strain_and_the_cells_low_symmetry_eV": 0.122, "structure_before_relaxing": {"cell_A": [[6.364, 0.0, 0.0], [-3.182, 5.511, 0.0], [0.0, 0.0, 10.078]], "symbols": ["In", "N", "Al", "N", "Al", "N", "Al", "N", "Al", "N", "In", "N", "Al", "N", "Al", "N", "Al", "N", "Al", "N", "Al", "N", "Al", "N", "Al", "N", "Al", "N", "Al", "N", "Al", "N"], "positions_A": [[0.0, 1.837, 1.26], [0.0, 1.837, 3.149], [1.591, 0.919, 3.779], [1.591, 0.919, 0.63], [0.0, 1.837, 6.299], [0.0, 1.837, 8.189], [1.591, 0.919, 8.818], [1.591, 0.919, 5.669], [-1.591, 4.593, 1.26], [-1.591, 4.593, 3.149], [0.0, 3.674, 3.779], [0.0, 3.674, 0.63], [-1.591, 4.593, 6.299], [-1.591, 4.593, 8.189], [0.0, 3.674, 8.818], [0.0, 3.674, 5.669], [3.182, 1.837, 1.26], [3.182, 1.837, 3.149], [4.773, 0.919, 3.779], [4.773, 0.919, 0.63], [3.182, 1.837, 6.299], [3.182, 1.837, 8.189], [4.773, 0.919, 8.818], [4.773, 0.919, 5.669], [1.591, 4.593, 1.26], [1.591, 4.593, 3.149], [3.182, 3.674, 3.779], [3.182, 3.674, 0.63], [1.591, 4.593, 6.299], [1.591, 4.593, 8.189], [3.182, 3.674, 8.818], [3.182, 3.674, 5.669]]}, "structure_after_relaxing": {"cell_A": [[6.364, 0.0, 0.0], [-3.182, 5.511, 0.0], [0.0, 0.0, 10.091]], "symbols": ["In", "N", "Al", "N", "Al", "N", "Al", "N", "Al", "N", "In", "N", "Al", "N", "Al", "N", "Al", "N", "Al", "N", "Al", "N", "Al", "N", "Al", "N", "Al", "N", "Al", "N", "Al", "N"], "positions_A": [[-0.0, 1.823, 1.212], [-0.0, 1.698, 3.331], [1.598, 0.904, 3.81], [1.73, 0.857, 0.556], [-0.0, 1.807, 6.335], [-0.0, 1.82, 8.252], [1.617, 0.911, 8.773], [1.601, 0.899, 5.729], [-1.598, 4.612, 1.183], [-1.717, 4.679, 3.086], [0.0, 3.72, 3.814], [0.0, 3.822, 0.577], [-1.614, 4.589, 6.344], [-1.616, 4.591, 8.229], [0.0, 3.694, 8.759], [-0.0, 3.671, 5.941], [3.182, 1.826, 1.23], [3.182, 1.835, 3.18], [4.766, 0.904, 3.81], [4.634, 0.857, 0.556], [3.182, 1.84, 6.282], [3.182, 1.85, 8.177], [4.747, 0.911, 8.773], [4.763, 0.899, 5.729], [1.598, 4.612, 1.183], [1.717, 4.679, 3.086], [3.182, 3.693, 3.738], [3.182, 3.661, 0.63], [1.614, 4.589, 6.344], [1.616, 4.591, 8.229], [3.182, 3.663, 8.812], [3.182, 3.676, 5.674]]}}, "superlattice_before_relaxing": {"cell_A": [[6.364, 0.0, 0.0], [-3.182, 5.511, 0.0], [0.0, 0.0, 30.443]], "symbols": ["Al", "N", "Ga", "N", "Al", "N", "Ga", "N", "Al", "N", "Ga", "N", "Ga", "N", "Ga", "N", "Ga", "N", "Al", "N", "Ga", "N", "Ga", "N", "Al", "N", "Ga", "N", "Ga", "N", "Ga", "N", "Al", "N", "Ga", "N", "Al", "N", "Ga", "N", "Ga", "N", "Al", "N", "Al", "N", "Ga", "N", "In", "N", "Al", "N", "Al", "N", "Al", "N", "Al", "N", "In", "N", "Al", "N", "Al", "N", "Al", "N", "Al", "N", "Al", "N", "Al", "N", "Al", "N", "Al", "N", "Al", "N", "Al", "N", "In", "N", "Al", "N", "Al", "N", "In", "N", "Al", "N", "Al", "N", "Al", "N", "Al", "N"], "positions_A": [[-0.003, 1.836, 1.273], [-0.037, 1.817, 3.164], [1.582, 0.918, 3.806], [1.553, 0.902, 0.685], [-0.005, 1.835, 6.351], [-0.003, 1.839, 8.25], [1.581, 0.923, 8.928], [1.556, 0.937, 5.763], [-1.589, 4.593, 1.259], [-1.589, 4.595, 3.149], [-0.0, 3.672, 3.796], [0.002, 3.67, 0.707], [-1.587, 4.592, 6.366], [-1.588, 4.591, 8.317], [0.002, 3.665, 8.939], [0.001, 3.634, 5.753], [3.185, 1.833, 1.273], [3.216, 1.814, 3.225], [4.781, 0.917, 3.802], [4.812, 0.899, 0.68], [3.189, 1.832, 6.354], [3.184, 1.836, 8.313], [4.782, 0.921, 8.93], [4.812, 0.937, 5.706], [1.589, 4.596, 1.271], [1.587, 4.636, 3.169], [3.181, 3.681, 3.795], [3.179, 3.713, 0.695], [1.589, 4.599, 6.356], [1.588, 4.593, 8.307], [3.18, 3.676, 8.939], [3.183, 3.677, 5.742], [-0.003, 1.836, 11.477], [-0.037, 1.817, 13.369], [1.582, 0.918, 14.011], [1.553, 0.902, 10.889], [-1.589, 4.593, 11.464], [-1.589, 4.595, 13.353], [-0.0, 3.672, 14.0], [0.002, 3.67, 10.911], [3.185, 1.833, 11.477], [3.216, 1.814, 13.429], [4.781, 0.917, 14.006], [4.812, 0.899, 10.884], [1.589, 4.596, 11.475], [1.587, 4.636, 13.373], [3.181, 3.681, 13.999], [3.179, 3.713, 10.899], [-0.0, 1.823, 16.518], [-0.0, 1.698, 18.637], [1.598, 0.904, 19.116], [1.73, 0.857, 15.862], [-0.0, 1.807, 21.641], [-0.0, 1.82, 23.559], [1.617, 0.911, 24.079], [1.601, 0.899, 21.035], [-1.598, 4.612, 16.489], [-1.717, 4.679, 18.392], [-0.0, 3.72, 19.12], [-0.0, 3.822, 15.883], [-1.614, 4.589, 21.651], [-1.616, 4.591, 23.535], [-0.0, 3.694, 24.066], [-0.0, 3.671, 21.248], [3.182, 1.826, 16.536], [3.182, 1.835, 18.486], [4.766, 0.904, 19.116], [4.634, 0.857, 15.862], [3.182, 1.84, 21.588], [3.182, 1.85, 23.483], [4.747, 0.911, 24.079], [4.763, 0.899, 21.035], [1.598, 4.612, 16.489], [1.717, 4.679, 18.392], [3.182, 3.693, 19.045], [3.182, 3.661, 15.937], [1.614, 4.589, 21.651], [1.616, 4.591, 23.535], [3.182, 3.663, 24.118], [3.182, 3.676, 20.98], [-0.0, 1.823, 26.609], [-0.0, 1.698, 28.728], [1.598, 0.904, 29.207], [1.73, 0.857, 25.953], [-1.598, 4.612, 26.58], [-1.717, 4.679, 28.483], [-0.0, 3.72, 29.211], [-0.0, 3.822, 25.974], [3.182, 1.826, 26.627], [3.182, 1.835, 28.578], [4.766, 0.904, 29.207], [4.634, 0.857, 25.953], [1.598, 4.612, 26.58], [1.717, 4.679, 28.483], [3.182, 3.693, 29.136], [3.182, 3.661, 26.028]]}, "superlattice_after_relaxing": {"cell_A": [[6.364, 0.0, 0.0], [-3.182, 5.511, 0.0], [0.0, 0.0, 30.443]], "symbols": ["Al", "N", "Ga", "N", "Al", "N", "Ga", "N", "Al", "N", "Ga", "N", "Ga", "N", "Ga", "N", "Ga", "N", "Al", "N", "Ga", "N", "Ga", "N", "Al", "N", "Ga", "N", "Ga", "N", "Ga", "N", "Al", "N", "Ga", "N", "Al", "N", "Ga", "N", "Ga", "N", "Al", "N", "Al", "N", "Ga", "N", "In", "N", "Al", "N", "Al", "N", "Al", "N", "Al", "N", "In", "N", "Al", "N", "Al", "N", "Al", "N", "Al", "N", "Al", "N", "Al", "N", "Al", "N", "Al", "N", "Al", "N", "Al", "N", "In", "N", "Al", "N", "Al", "N", "In", "N", "Al", "N", "Al", "N", "Al", "N", "Al", "N"], "positions_A": [[-0.002, 1.798, 1.267], [-0.036, 1.788, 3.166], [1.584, 0.91, 3.808], [1.572, 0.874, 0.656], [-0.005, 1.831, 6.341], [-0.004, 1.838, 8.241], [1.577, 0.922, 8.918], [1.557, 0.933, 5.765], [-1.605, 4.586, 1.293], [-1.605, 4.588, 3.174], [-0.0, 3.654, 3.77], [0.004, 3.665, 0.881], [-1.582, 4.586, 6.356], [-1.586, 4.591, 8.31], [0.001, 3.662, 8.928], [0.0, 3.625, 5.74], [3.187, 1.827, 1.253], [3.218, 1.806, 3.215], [4.781, 0.908, 3.806], [4.795, 0.871, 0.648], [3.189, 1.824, 6.355], [3.183, 1.832, 8.314], [4.785, 0.919, 8.92], [4.81, 0.933, 5.708], [1.608, 4.589, 1.304], [1.604, 4.628, 3.193], [3.181, 3.665, 3.813], [3.181, 3.71, 0.622], [1.583, 4.592, 6.343], [1.584, 4.593, 8.298], [3.179, 3.678, 8.916], [3.183, 3.667, 5.755], [-0.004, 1.842, 11.478], [-0.038, 1.826, 13.39], [1.608, 0.914, 13.965], [1.547, 0.906, 10.883], [-1.595, 4.593, 11.437], [-1.6, 4.592, 13.324], [-0.002, 3.706, 13.98], [0.001, 3.67, 10.903], [3.183, 1.845, 11.44], [3.215, 1.834, 13.381], [4.751, 0.912, 13.964], [4.815, 0.903, 10.879], [1.591, 4.596, 11.45], [1.595, 4.634, 13.344], [3.179, 3.681, 13.994], [3.178, 3.72, 10.872], [-0.011, 1.823, 16.537], [-0.001, 1.707, 18.651], [1.598, 0.913, 19.131], [1.723, 0.857, 15.902], [0.0, 1.813, 21.653], [0.001, 1.824, 23.561], [1.618, 0.915, 24.084], [1.602, 0.906, 21.042], [-1.605, 4.619, 16.529], [-1.719, 4.686, 18.418], [0.003, 3.728, 19.136], [-0.003, 3.832, 15.942], [-1.614, 4.595, 21.659], [-1.616, 4.596, 23.535], [0.0, 3.699, 24.068], [0.0, 3.677, 21.256], [3.186, 1.829, 16.542], [3.185, 1.841, 18.493], [4.767, 0.914, 19.136], [4.636, 0.857, 15.843], [3.182, 1.845, 21.601], [3.182, 1.854, 23.488], [4.748, 0.915, 24.084], [4.762, 0.905, 21.045], [1.599, 4.626, 16.516], [1.72, 4.691, 18.409], [3.181, 3.699, 19.064], [3.18, 3.675, 15.973], [1.614, 4.595, 21.661], [1.617, 4.595, 23.537], [3.183, 3.667, 24.121], [3.181, 3.68, 20.99], [0.002, 1.827, 26.604], [0.002, 1.7, 28.712], [1.598, 0.901, 29.192], [1.732, 0.859, 25.951], [-1.596, 4.613, 26.577], [-1.715, 4.675, 28.472], [0.004, 3.72, 29.204], [0.001, 3.826, 25.967], [3.183, 1.828, 26.625], [3.183, 1.836, 28.569], [4.769, 0.9, 29.188], [4.635, 0.859, 25.951], [1.599, 4.613, 26.575], [1.72, 4.675, 28.467], [3.183, 3.694, 29.13], [3.184, 3.663, 26.022]]}, "run_times": ["r²SCAN+rVV10 relaxation of a strained layer in VASP, 2 runs (32 atoms): 610 to 1,568 s each on 16 vCPUs (AMD EPYC).", "r²SCAN and HSE06 levels of a strained layer in VASP, 2 runs (32 atoms): 1,230 to 1,461 s each on 16 vCPUs (AMD EPYC).", "r²SCAN levels of a strained layer, without and with spin–orbit coupling, in VASP, 2 runs (32 atoms): 455 to 554 s each on 16 vCPUs (AMD EPYC).", "r²SCAN relaxation of the superlattice in VASP, 2 runs (96 atoms): 2,442 to 3,595 s each on 60 vCPUs (Intel Xeon)."]}